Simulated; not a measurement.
{"formula": "B6P", "space_group": "R-3m", "property": "relaxed structure and ground state", "method": {"name": "AM05", "program": "VASP 6.6.1", "in_general": "The crystal is relaxed with density functional theory in VASP, a plane-wave PAW code, using AM05, a GGA functional, with spin. DFT starts from a learned potential's guess (PET-MAD or PET-OMat) where that lies near the starting structure, and from the starting structure too where the guess goes far. A few collinear magnetic orders are tried wherever a moment survives, and the relaxation keeps the starting symmetry unless such an order lowers it. All this is at 0 K, for perfectly ordered crystals, without zero-point energy, spin–orbit coupling, a Hubbard U or long-range dispersion forces. VASP gives the energies, forces and stresses, and our own optimiser moves the atoms and the cell, with the stress corrected for the finite cutoff."}, "structure": {"cell": {"a": 5.968, "c": 11.792}, "sites": [["B", "18h", 0.1043, 0.8957, 0.3825], ["B", "18h", 0.1555, 0.8445, 0.5283], ["P", "6c", 0, 0, 0.0948]], "relaxed_in": "AM05", "starting_structure": "a calculated one from the Materials Project", "before_relaxation": {"space_group": "R-3m", "cell": {"a": 5.979, "c": 11.828}, "sites": [["B", "18h", 0.1046, 0.8954, 0.3826], ["B", "18h", 0.1556, 0.8444, 0.5285], ["P", "6c", 0, 0, 0.0947]]}}, "values": {"volume_Å3_per_atom": 8.66, "density_g_per_cm3": 2.63, "formation_energy_eV_per_atom": -0.288, "band_gap_eV": 2.41, "least_direct_gap_eV": 2.44, "magnetic_order": "none"}, "notes_on_the_results": {"notes": ["Relaxed B₆P: space group R-3m, 14 atoms in the primitive cell, 8.66 Å³ per atom, 2.63 g/cm³", "Neighbours: B1 has 6 B at 1.73 to 1.87 Å. B2 has 5 B (2 at 1.74, 2 at 1.77 and 1 at 1.80 Å) and 1 P at 1.91 Å. P has 3 B at 1.91 Å and 1 P at 2.24 Å.", "Formation energy: −0.288 eV per atom, from α-rhombohedral B (space group R-3m) and black P (space group Cmce; measured enthalpies usually start from red P or else from white P, which lies higher).", "Magnetism: no moments survive from a start with parallel spins.", "Band gap (AM05): 2.41 eV, indirect, from a point near k = (0.26, 0.03, 0.25) to the zone-boundary point k = (0.5, 0, 0.5). The least direct gap is 2.44 eV, at the zone-boundary point k = (0.5, 0, 0.5). Here k is in the reciprocal axes of the conventional cell."]}, "run_times": {"this_calculation": ["VASP, AM05 single point, 2 runs (14 atoms): 15 s (50 k-points, spin-polarised, light settings) and 26 s (175 k-points) on 16 vCPUs.", "The learned potential PET-OMat, finite-difference Hessian to precondition DFT's relaxation (14 atoms): 13 s on 4 vCPUs (AMD EPYC).", "VASP, AM05 relaxation (14 atoms, 50 k-points, 3 steps): 34 s on 16 vCPUs (AMD EPYC).", "VASP, AM05 single point with band energies, 2 runs (14 atoms, 80 k-points): 18 s (bands at 33 k-points) and 41 s (bands at 106 k-points) on 16 vCPUs (AMD EPYC).", "Together these used 37 vCPU-minutes."]}}